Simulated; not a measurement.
{"series": "ZrO2 with n Sr on cation sites and n anion vacancies, in a cell of 32 formula units, as a (111) film at -2% strain", "what_changes": "the number n", "about": "These values are gathered from the members' own records, and the series may have further members that aren't given here. A pair of members is compared in the methods that have both. The methods disagree on it if two put it in opposite orders, each by more than any stated margin, and it's otherwise too close to tell if one is within that margin. Signs are counted likewise. A percentage is null where the mean size is within the margin. Agreement between methods doesn't show that they're right.", "quantities": [{"quantity": "the tetragonal (P4₂/nmc) phase's energy over that of the polar phase in the film's named orientation, in meV per formula unit"}, {"quantity": "the best-oriented polar phase's energy over that of the polar phase in the film's named orientation, in meV per formula unit"}, {"quantity": "the polar phase's gap, in eV", "methods_and_checks": ["DFT, from structures that the learned potential PET-MAD proposed. Each semilocal functional has its own relaxations, and any other method is a single point on those of r²SCAN+rVV10. A film is a bulk cell, strained from its own composition's stress-free polar phase. The gap counts a defect's level. The nearest checks against measurements follow. The HSE06 gap, against a film of Hf0.5Zr0.5O2: 6% too high on 1 value (mark 10%). This met our marks."], "agreement": {"margin": 0.03, "all methods": {"on_each_pair's_order": {"agree": 3, "disagree": 0}}}}, {"quantity": "the barrier to uniform reversal by the tetragonal structure, in meV per formula unit"}, {"quantity": "the barrier to uniform reversal across the cation planes, in meV per formula unit"}, {"quantity": "the barrier on the lowest free path found, in meV per formula unit"}, {"quantity": "the polarisation that reverses by the tetragonal structure, in μC/cm²", "methods_and_checks": ["DFT, from structures that the learned potential PET-MAD proposed. Each semilocal functional has its own relaxations, and any other method is a single point on those of r²SCAN+rVV10. A film is a bulk cell, strained from its own composition's stress-free polar phase. The nearest checks against measurements follow, for r²SCAN+rVV10. The polarisation by the tetragonal route, against spontaneous ones inferred from Y-doped HfO2 films: 12% off on 3 values (mark 20%). This met our marks. That polarisation, against √3 times the remanent one of (111) HfO2 films with Ce, Y or Zr: 2.1 times as large on 5 values (mark 20%); the changes are 46% off; 2 of 2 go the right way. This missed our marks. A remanent value counts only the part of a film that is polar and switches."], "agreement": {"margin": 0.3, "all methods": {"on_each_pair's_order": {"agree": 1, "disagree": 0}}}}, {"quantity": "the polarisation that reverses across the cation planes, in μC/cm²", "methods_and_checks": ["DFT, from structures that the learned potential PET-MAD proposed. Each semilocal functional has its own relaxations, and any other method is a single point on those of r²SCAN+rVV10. A film is a bulk cell, strained from its own composition's stress-free polar phase. The nearest checks against measurements follow, for r²SCAN+rVV10. The polarisation by the tetragonal route, against spontaneous ones inferred from Y-doped HfO2 films: 12% off on 3 values (mark 20%). This met our marks. That polarisation, against √3 times the remanent one of (111) HfO2 films with Ce, Y or Zr: 2.1 times as large on 5 values (mark 20%); the changes are 46% off; 2 of 2 go the right way. This missed our marks. A remanent value counts only the part of a film that is polar and switches."], "agreement": {"margin": 0.3, "all methods": {"on_each_pair's_order": {"agree": 1, "disagree": 1, "too_close_to_tell": 1}}}}]}